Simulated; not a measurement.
{"formula": "Ba3Mg2Bi2Sb2", "space_group": "C2/m", "property": "plasma frequency and Fermi velocity", "method": {"name": "r²SCAN+rVV10", "program": "The DFT code and BoltzTraP2 26.3.1", "known_error": "In our tests on 28 metals, its plasma frequencies missed the measured ones by 13% in the median and were mostly too high, most of all in the magnets Fe and FeSn, at 1.7 and 2.6 times the measured."}, "notes": ["BoltzTraP2 interpolated the bands from 11776 irreducible k-points. The sums over the Fermi surface are at 300 K, without spin–orbit coupling. The plasma frequency is Drude's, unscreened. All electrons are taken to have one mean free path λ, which isn't calculated. Correlations that make electrons heavier are left out."], "caution": "Some of these results are doubtful; see the notes after them.", "structure": {"cell": {"a": 18.272, "b": 4.899, "c": 7.831, "beta": 112.54}, "sites": [["Ba", "2a", 0, 0, 0], ["Ba", "4i", 0.137, 0, 0.5761], ["Mg", "4i", 0.3238, 0, 0.0257], ["Bi", "4i", 0.2077, 0, 0.2009], ["Sb", "4i", 0.489, 0, 0.3099]], "relaxed_in": "r²SCAN+rVV10", "starting_structure": "a calculated one from the Open Quantum Materials Database"}, "values": {"plasma_frequency_eV": 0.76, "rms_fermi_velocity_1e5_m_per_s": 2.79, "resistivity_times_mean_free_path_1e-16_ohm_m2": 258, "lowest_plasma_frequency_eV": 0.25, "highest_plasma_frequency_eV": 0.99, "resistivity_times_mean_free_path_along_best_axis_1e-16_ohm_m2": 157, "resistivity_times_mean_free_path_along_worst_axis_1e-16_ohm_m2": null}, "ground_state": {"method": "r²SCAN+rVV10", "program": "dft", "energy_above_hull_meV_per_atom": 29, "magnetic_order": "none"}, "notes_on_the_results": {"notes": ["The plasma frequency is 0.99 eV at 3° from c, 0.83 along b and 0.25 at 3° from the normal to the bc plane, with a root mean square of 0.76. On their own k-mesh, these sums have 0.10 states per eV and atom at the Fermi level.", "The resistivity times λ is 157 × 10⁻¹⁶ Ω m² at 3° from c, 215 along b and 1600 at 3° from the normal to the bc plane, with a harmonic mean of 258. A product of over 999 isn't given as a value, since it is only rough, and the k-mesh's noise can make it far too low.", "These figures aren't quite converged: between the two densest k-meshes that were used, the lowest, the middle and the highest plasma frequency differ by 0.00, 0.05 and 0.03 eV, and their root mean square by 4%.", "In this method it has few carriers, whose number rests on a slight overlap of the bands, so these figures are only rough.", "The remaining notes are on the crystal's structure and ground state.", "The ground state's bands, in r²SCAN+rVV10, touch or overlap only slightly, and that functional can close a real gap.", "Spin–orbit coupling takes the ground state's density of states at the Fermi level from 0.09 to 0.15 per eV per atom."]}, "run_times": {"this_property": ["r²SCAN+rVV10 single point with band energies, 16 runs (9 atoms, 135 k-points): from 11 s (bands at 72 k-points) to 91 s (bands at 2,355 k-points) on 16 vCPUs (AMD EPYC), summing to 12 min.", "BoltzTraP2, band interpolation and Boltzmann transport, 4 runs (9 atoms, 3 bands): from 2 s (72 irreducible k-points) to 7 s (1,352 irreducible k-points) on 4 vCPUs (Intel Xeon), summing to 13 s.", "BoltzTraP2, band interpolation and Boltzmann transport, 2 runs (9 atoms, 3 bands): 35 s (3,958 irreducible k-points) and 6.6 min (11,776 irreducible k-points) on 32 vCPUs.", "Together these used 7.2 vCPU-hours."]}}